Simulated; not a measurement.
{"formula": "MnVF4", "space_group": "Cmmm", "property": "refractive index and optical absorption", "method": {"name": "r²SCAN+U by independent particles, moved to HSE06's gap, without excitons, local fields, phonons or spin–orbit coupling", "program": "dft", "known_error": "We have no test on magnets, and in our tests on 54 other crystals with direct gaps over 1.2 eV, it missed the refractive index measured below the gap by 3% on average."}, "notes": ["In a magnet one shift for all transitions is crude, and those within an ion's own shell, which colour many such crystals, are missing.", "The onsets share the error of HSE06's gap. In our tests on 44 magnetic insulators of 3d metals, HSE06 missed the measured gap, mostly an edge of absorption, by 0.7 eV on average, and was usually too wide.", "The remaining notes are on the crystal's structure and ground state.", "In our tests on five chlorides and bromides, the gap in r²SCAN with a U was up to 1.5 eV too narrow. We have tested no fluoride, whose gap may be several eV too narrow.", "r²SCAN+U can choose the wrong magnetic order, or give one to a crystal that really has none."], "values": {"refractive_index_at_long_wavelengths": 1.53, "electronic_permittivity": 2.33, "refractive_index_at_589_nm": 1.54, "refractive_index_at_589_nm_by_polarisation": {"along a": 1.54, "along b": 1.53, "along c": 1.55}, "birefringence_at_long_wavelengths": 0.014, "birefringence_at_589_nm": 0.013, "abbe_number": 56, "onset_of_direct_absorption_at_1_per_μm_eV": 4.52, "onset_above_band_gap_eV": 1.5, "onset_of_direct_absorption_at_10_per_μm_eV": 4.78, "direct_absorption_at_589_nm_per_μm": 0, "efficiency_of_an_ideal_solar_cell_0.5_μm_thick_by_direct_absorption_percent": 0.0}, "structure": {"cell": {"a": 6.849, "b": 6.861, "c": 3.286}, "sites": [["Mn", "2a", 0, 0, 0], ["V", "2c", 0.5, 0, 0.5], ["F", "4g", 0.3085, 0, 0], ["F", "4j", 0, 0.1967, 0.5]], "relaxed_in": "r²SCAN+U (U = 1.7 eV on Mn and 1 eV on V)", "starting_structure": "a calculated one from the Alexandria database"}, "ground_state": {"method": "r²SCAN+U", "program": "dft", "energy_above_hull_meV_per_atom": 3, "magnetic_order": "ferrimagnetic"}, "notes_on_the_results": {"notes": ["Every transition is moved up by 0.99 eV, which makes the least direct gap 3.20 eV, as in HSE06. The band gap in HSE06 is 3.02 eV, and without a phonon or the flip of a spin nothing is absorbed between the two.", "The transition across r²SCAN+U's least direct gap, at Γ, is forbidden or nearly so: its Kane energy 2|p|²/m is under 0.01 eV. No transition at that point up to 3.0 eV higher has a mean Kane energy of 1 eV.", "Direct absorption that is under 1 per μm, but can still matter in a thick piece, begins at the least direct gap of 3.20 eV.", "Some polarisation reaches 1 per μm at 4.48 eV, and at 4.61 eV all of them do, a spread of 0.14 eV. By axis, it is first reached at 4.61 eV along a, 4.48 eV along b and 4.53 eV along c.", "Up to 10 eV, the mean ε₂, smoothed, has peaks of 0.46 at 4.8 eV and 0.33 at 6.0 eV.", "Sunlight (AM1.5G) offers 1.8 mA/cm² above the band gap of 3.02 eV, of which a film 500 nm thick on a mirror, with no reflection at its front, absorbs 0.0 by direct transitions. With only the radiative loss of a perfect absorber with that gap, a film's efficiency would be 0.0%."]}, "run_times": {"this_property": ["HSE06 single point with band energies (6 atoms, 108 k-points, bands at 5 k-points, spin-polarised): 16 s on 16 vCPUs (AMD EPYC).", "r²SCAN+U single point with independent-particle optics, 2 runs (6 atoms, 512 k-points, spin-polarised): 36 s (1 k-point for the optics, 20 empty bands) and 3.4 min (28 empty bands) on 4 vCPUs (AMD EPYC).", "Together these used 20 vCPU-minutes."]}}